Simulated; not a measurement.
{"formula": "NaBaUN3", "space_group": "C2/c", "property": "band gap", "method": {"name": "HSE06, without phonons or spin–orbit coupling, but for the values that name the coupling", "program": "dft", "known_error": "In our three tests on gaps that end in an empty f level, HSE06 without spin–orbit coupling lay 0 to 1.1 eV above the measured optical gap."}, "notes": ["HSE06's band edges were sought on its k-mesh, at points where the ground state's bands lie at or near their edges, and where its own levels pointed to a narrower gap. So a place that symmetry doesn't fix is usually taken from those bands, and is only rough.", "The change that spin–orbit coupling makes to the gap is from HSE06 made self-consistent with it.", "Coordinates of k are in the reciprocal axes of the conventional cell.", "The remaining notes are on the crystal's structure and ground state.", "In our tests against measurement, r²SCAN bound U₂N₃ too strongly, by 0.12 to 0.15 eV per atom, though it had UN's formation energy right."], "structure": {"cell": {"a": 5.936, "b": 12.358, "c": 5.985, "beta": 101.99}, "sites": [["Na", "4e", 0, 0.0675, 0.25], ["Ba", "4e", 0, 0.7506, 0.25], ["U", "4e", 0, 0.4321, 0.25], ["N", "4e", 0, 0.2711, 0.25], ["N", "8f", 0.1942, 0.4454, 0.9975]], "relaxed_in": "r²SCAN", "starting_structure": "a calculated one from the Alexandria database"}, "values": {"band_gap_eV": 2.04, "gap_type": "indirect", "valence_top_at": "Γ", "conduction_bottom_at": "near k = (0.47, 0, 0.28)", "least_direct_gap_eV": 2.17, "least_direct_gap_at": "Γ", "band_gap_with_spin_orbit_eV": 1.95, "least_direct_gap_with_spin_orbit_eV": 2.06}, "ground_state": {"method": "r²SCAN", "program": "dft", "energy_above_hull_meV_per_atom": 32, "band_gap_eV": 1.11, "band_gap_with_spin_orbit_eV": 0.97, "magnetic_order": "none"}, "run_times": {"this_property": ["HSE06 single point with band energies, 2 runs (12 atoms): 19 s (3×3×3 k-mesh, bands at 1 k-point) and 4.9 min (81 k-points, bands at 7 k-points) on 16 vCPUs.", "HSE06+SOC single point with band energies (12 atoms, 3×3×3 k-mesh, bands at 1 k-point): 5.5 min on 16 vCPUs (Intel Xeon).", "Together these used 2.9 vCPU-hours."]}}